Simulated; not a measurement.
{"formula": "Hf4GaSiC2", "space_group": "P-6m2", "property": "relaxed structure and formation energy", "method": {"name": "r²SCAN", "program": "dft", "known_error": "On alloys and other crystals with few anions or none in our tests, it missed measured formation enthalpies by 0.05 eV per atom and volumes by 1.5% on average. Its competing phases and elements may have used any of our builds. Put on one zero, their energies agreed within 0.13 meV per atom in nine of ten, but about one magnetic run in fifty ended in another state."}, "notes": ["A learned potential took the relaxation's first steps, and DFT finished it. No distortion of lower symmetry was looked for, except any that an order of spins or orbitals brings, so the crystal may be unstable against one.", "The values with spin–orbit coupling rest on a further run, with no atom moved. All the others leave it out.", "The hull is built from a list of measured and predicted phases of these elements, in the same method. Most of those were relaxed by a learned potential and then loosely by DFT, which in a few left the potential's cell as it was.", "In our tests the cohesive energies of 22 transition metals missed by 0.4 eV per atom on average, and a compound carries its elements' errors in proportion.", "The states at the Fermi level are averaged over about 0.1 eV.", "A label such as Hf1 counts that element's sites, in the structure's order.", "Our list of phases has no other structure of this formula, so none was compared."], "values": {"formation_energy_eV_per_atom": -0.845, "energy_above_hull_meV_per_atom": 85, "cohesive_energy_eV_per_atom": 6.87, "band_gap_eV": 0.0, "states_at_fermi_level_per_eV_per_atom": 0.32, "unenhanced_sommerfeld_coefficient_mJ_per_K2_per_mol_of_atoms": 0.74, "density_g_per_cm3": 10.96, "volume_Å3_per_atom": 15.82, "magnetic_order": "none", "formation_energy_with_spin_orbit_eV_per_atom": -0.846, "band_gap_with_spin_orbit_eV": 0.0, "states_at_fermi_level_with_spin_orbit_per_eV_per_atom": 0.32, "dimensions_of_bonding": 3, "is_polar": false, "nearest_neighbours_Å": {"Hf–C": 2.26, "Hf–Si": 2.81, "Hf–Ga": 2.92}, "neighbours": {"Hf1": "3 C at 2.28 Å, 3 Si at 2.81 Å and 9 Hf (3 at 3.14 and 6 at 3.28 Å)", "Hf2": "3 C at 2.26 Å, 3 Ga at 2.92 Å and 9 Hf (3 at 3.14 and 6 at 3.28 Å)", "Ga": "6 Hf at 2.92 Å and 6 Ga at 3.28 Å [anticuboctahedron]", "Si": "6 Hf at 2.81 Å [distorted trigonal prism]", "C": "6 Hf (3 at 2.26 and 3 at 2.28 Å) [CHf₆ octahedron]"}, "shortest_distances_of_other_pairs_Å": {"Si–Si": 3.28}, "lowest_mixture_of_other_formulas": [{"formula": "Hf3GaC2", "space_group": "P6_3/mmc", "share_of_atoms": 0.75, "formation_energy_eV_per_atom": -0.954, "structure_is_from": "Alexandria"}, {"formula": "HfSi", "space_group": "Pnma", "share_of_atoms": 0.25, "formation_energy_eV_per_atom": -0.857, "structure_is_from": "the Materials Project"}], "energy_above_that_mixture_meV_per_atom": 85}, "structure": {"cell": {"a": 3.277, "c": 13.609}, "sites": [["Hf", "2g", 0, 0, 0.3477], ["Hf", "2h", "1/3", "2/3", 0.1632], ["Ga", "1a", 0, 0, 0], ["Si", "1d", "1/3", "2/3", 0.5], ["C", "2i", "2/3", "1/3", 0.2543]], "relaxed_in": "r²SCAN", "before_relaxation": {"source": "a calculated one from the Open Quantum Materials Database", "space_group": "P-6m2", "cell": {"a": 3.281, "c": 13.713}, "sites": [["Hf", "2g", 0, 0, 0.3473], ["Hf", "2h", "1/3", "2/3", 0.1639], ["Ga", "1a", 0, 0, 0], ["Si", "1d", "1/3", "2/3", 0.5], ["C", "2i", "2/3", "1/3", 0.2544]]}}, "notes_on_the_results": {"notes": ["Through its 3 C, each Hf shares edges with 3 Hf, and corners with 9 Hf (Hf–C–Hf 92 to 179°). That count leaves out Ga and Si.", "The formation energy is relative to hcp Hf, α-Ga, diamond Si and graphite.", "No lower state came from starting with parallel spins."]}, "run_times": {"relaxation_and_ground_state": ["The learned potential PET-MAD, first guess at the structure, which DFT may not use (8 atoms): 10 s on 4 vCPUs (Intel Xeon).", "r²SCAN single point, 5 runs (8 atoms): from 10 s (363 k-points, light settings) to 23 s (900 k-points) on 4 vCPUs (AMD EPYC), summing to 80 s.", "r²SCAN relaxation (8 atoms, 363 k-points, 5 steps): 18 s on 4 vCPUs (AMD EPYC).", "r²SCAN single point with band energies (8 atoms, 432 k-points, bands at 150 k-points): 25 s on 4 vCPUs (AMD EPYC).", "r²SCAN single point with density of states (8 atoms, 243 k-points, 1,944-point k-mesh for the density of states): 24 s on 4 vCPUs (AMD EPYC).", "r²SCAN+SOC single point with density of states (8 atoms, 243 k-points, 1,944-point k-mesh for the density of states): 25 s on 16 vCPUs (AMD EPYC).", "Together these used 17 vCPU-minutes."]}}